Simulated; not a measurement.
{"formula": "PtP2O6", "space_group": "Pmna", "property": "point defect", "of": {"defect": "Fe on Pt's site"}, "method": {"name": "r²SCAN supercell at one k-point, searched from several starting structures in PBEsol, corrected for its size, and set against HSE06's band edges", "program": "VASP 6.6.1, with our DFT code for the band edges and the permittivity, and pydefect 0.10.1 for the correction", "known_error": "Twenty-nine levels of Ti to Cu, nearly all in tetrahedral semiconductors, were 0.2 eV from measured ones on average, but both in gaps of over 3.5 eV were 0.8 too high; formation energies were 0.5 eV off for Schottky and Frenkel pairs, nearly all in halides, and a like calculation of neutral oxygen vacancies was 0.8 eV off."}, "notes": ["Charges from +2 to −2 were calculated, in a supercell of 90 atoms whose images lie 9.7 Å apart. There, at one mean-value k-point, away from Γ, VASP relaxed 19 defect structures with PBEsol, and then, with r²SCAN, the best at each charge that the defect held. A relaxation stops, often at its first step in the second functional, once it is predicted to gain under 4 meV more in the first or 8 meV in the second, and that gain is counted. One that runs out of steps may have up to 50 meV left. The size correction (after Kumagai and Oba) uses a static permittivity of 4.2 to 5.4 by axis.", "The band edges are HSE06's, by our DFT code, 4.4 eV apart. Aligned by the mean electrostatic potential, HSE06's valence-band top lies 0.82 eV below r²SCAN's, and its conduction-band bottom 0.76 eV above r²SCAN's, whose gap is 2.81 eV with the supercell's settings. These values leave out spin–orbit coupling, which narrows the ground state's gap by 0.22 eV. Unless it is said below, a deep level stays put while those edges move, so its depth changes by that edge's shift.", "An electron that might trap itself beside it wasn't sought. Only the nearest neighbours are listed, so longer bonds may be left out.", "The remaining notes are on the crystal's structure and ground state.", "In our tests on compounds of Rh, Ir, Pd, Pt or Au with oxygen or a halogen, the gap in r²SCAN was typically 30 to 50% narrower than HSE06's, which may itself be too wide.", "With spin–orbit coupling a gap in r²SCAN is usually too narrow, so it needn't be nearer the real one than the gap without."], "caution": "Some of these results are doubtful; see the notes after them.", "structure": {"cell": {"a": 12.47, "b": 4.584, "c": 4.286}, "sites": [["Pt", "2a", 0, 0, 0], ["P", "4f", 0.1723, 0.5, 0], ["O", "4g", 0.25, 0.3531, 0.25], ["O", "8i", 0.114, 0.264, 0.8277]], "relaxed_in": "r²SCAN", "starting_structure": "a guess, made by putting other elements into another crystal's structure, and relaxing or resizing it with learned potentials"}, "values": {"stable_charges": null, "transition_levels": null, "formation_energy_with_fermi_level_at_valence_band_top_eV": null, "formation_energy_with_fermi_level_in_mid_gap_eV": null}, "ground_state": {"method": "r²SCAN", "program": "our DFT code", "energy_above_hull_meV_per_atom": 0, "magnetic_order": "none"}, "notes_on_the_results": {"notes": ["The defect's levels aren't settled, since at a charge of +1, −1 and −2 a run didn't finish or didn't settle.", "The study goes on without counting those runs of the defect, so none of the numbers below is settled. That leaves no calculated state at a charge of +1, −1 and −2, though one there may be stable. It may lie far lower, so any formation energy below may be far too high, and any charge beyond those that were calculated is a guess. The states that are counted give no level in the gap.", "At a charge of 0, with four unpaired electrons and 94% of the atoms' spin on one Fe, it has 4 O at 1.97 Å, where Pt had 4 O at 2.01 Å.", "Formation energy, not settled: 1.47 eV with the Fermi level in mid-gap (1.47 eV at the valence-band top and 1.47 eV at the conduction-band bottom), under the conditions of growth that favour the defect most, with chemical potentials, counted from the elements at 0 K, of −4.02 eV for Fe and 0.00 eV for Pt, in equilibrium with elemental Pt and solid FeP₃O₉ from the Materials Project.", "At a charge of +2, +1, −1 and −2 at least one starting structure didn't settle, or rearranged the whole cell, and is left out. Where Fe has a partly filled d or f shell, its levels are less sure, since r²SCAN misplaces such a shell."]}, "run_times": {"this_property": ["Our DFT code, r²SCAN single point (18 atoms, 40 k-points): 14 s on 4 vCPUs (Intel Xeon).", "Our DFT code, HSE06 single point with band energies (18 atoms, 36 k-points, bands at 6 k-points): 83 s on 16 vCPUs (AMD EPYC).", "Our DFT code, r²SCAN single point with band energies (18 atoms, 96 k-points, bands at 4 k-points): 17 s on 4 vCPUs (Intel Xeon).", "Our DFT code, r²SCAN DFPT Γ-point phonons, permittivity and Born charges with their ground state (18 atoms, 40 k-points, further k-points of its own for the field's response): 38 s on 16 vCPUs (AMD EPYC).", "pydefect, finite-size charge corrections, 8 runs: 2 to 3 s each on 4 vCPUs (AMD EPYC), summing to 18 s.", "Its runs, timed or not, include those on the perfect crystal, and any on an element, but not those behind its hull of competing phases."]}}